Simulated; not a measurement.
{"formula": "La2Ni3AgAs4", "space_group": "P-4m2", "property": "orbital make-up of the electronic states", "method": {"name": "r²SCAN, with Löwdin's projections of the states", "program": "our DFT code", "known_error": "In our tests on 61 crystals, our DFT code and VASP agreed within 0.05 eV on a centre and 1 point on a share nine times in ten, but another choice of orbitals often changes a share by 10 to 60% of itself, and typically moves a centre by 0.1 eV, or by 0.3 for an early metal's d and 0.7 for a metal's p."}, "notes": ["Our DFT code projects the states on free atoms' orbitals, made orthogonal by Löwdin's method, and our own script averages over energy, so counts and shares are approximate.", "A shell's centre is the mean energy of the middle 80% of its filled states, over all its element's atoms, and its marks are the means around their 10% and 90% points. Its count includes its share of the bonds, so a formally empty shell has one too.", "Energies are from the Fermi level, and states are counted down to −12 eV, or −17 for La 5d, As 4s and As 4p. A shell may have gaps between its marks, so its centre is a mean and needn't be a level. Weight in a distant band can pull a mark far out, and the centre too.", "Densities of states are of both spins, and are converged to about 5%, except beside narrow peaks and in dips. Those at the Fermi level are averaged over about 0.1 eV, so beside a steep edge they take in its tail.", "The rest of the states lies in shells that aren't named, such as most elements' outer s, or in no orbital, as between the atoms. Most metals' empty p shells aren't projected on, so their neighbours' counts and shares take in part of that weight.", "The d shell of La is wide enough to take in part of the neighbours' states, so its weight in the filled states and at the Fermi level can be too high.", "The f shell of La is empty in the free atom, so its count is mixed in from other states, and its weight in the filled states and at the Fermi level depends much on the projection."], "values": {"filled_shells": {"La 5d": {"electrons_per_atom": 2.2, "centre_eV": null, "lower_mark_eV": null, "upper_mark_eV": -0.7}, "La 4f": {"electrons_per_atom": 0.2, "centre_eV": -1.97, "lower_mark_eV": -5.6, "upper_mark_eV": -0.3}, "Ni 3d": {"electrons_per_atom": 8.9, "centre_eV": -2.01, "lower_mark_eV": -3.8, "upper_mark_eV": -0.7}, "Ag 4d": {"electrons_per_atom": 9.7, "centre_eV": -5.67, "lower_mark_eV": -6.3, "upper_mark_eV": -3.7}, "As 4s": {"electrons_per_atom": 1.6, "centre_eV": -11.64, "lower_mark_eV": -12.8, "upper_mark_eV": -6.9}, "As 4p": {"electrons_per_atom": 3.7, "centre_eV": -3.93, "lower_mark_eV": -6.3, "upper_mark_eV": -1.2}}, "states_at_the_fermi_level_per_eV_per_atom": 0.38, "mean_states_per_eV_per_atom_in_ranges_from_the_fermi_level": {"−1.5 to 0 eV": 0.85, "−0.3 to 0 eV": 0.41, "0 to 0.3 eV": 0.41, "0 to 1.5 eV": 0.33}, "shares_at_the_fermi_level_percent": {"Ni 3d": 44, "As 4p": 29, "La 5d": 13, "La 4f": 5, "As 4s": 2, "Ag 4d": 2, "the rest": 4}, "states_at_the_fermi_level_per_eV_per_atom_of_its_element": {"La 5d": 0.24, "La 4f": 0.099, "Ni 3d": 0.56, "Ag 4d": 0.079, "As 4s": 0.022, "As 4p": 0.27}}, "structure": {"cell": {"a": 4.325, "c": 9.666}, "sites": [["La", "2g", 0, 0.5, 0.2572], ["Ni", "1a", 0, 0, 0], ["Ni", "2g", 0, 0.5, 0.6064], ["Ag", "1b", 0.5, 0.5, 0], ["As", "1c", 0.5, 0.5, 0.5], ["As", "1d", 0, 0, 0.5], ["As", "2g", 0, 0.5, 0.8545]], "relaxed_in": "r²SCAN", "starting_structure": "a calculated one from the Alexandria database"}, "ground_state": {"method": "r²SCAN", "program": "our DFT code", "energy_above_hull_meV_per_atom": 55, "magnetic_order": "none"}, "notes_on_the_results": {"notes": ["Part of La 5d lies far down, among the s bands, which pull its lower mark down to −9.7 eV, and can pull its centre too, which comes out at −3.31 eV, so neither is given as a value.", "Within 1.5 eV of the Fermi level the density of states, per eV and atom and averaged over about 0.1 eV, is highest (1.46) at −1.45 eV. It stays above half of that from −2.38 to −0.53 eV, which reaches beyond those 1.5 eV. Within 1.5 eV of the Fermi level it is lowest (0.19) at +0.80 eV."]}, "run_times": {"this_property": ["Our DFT code, r²SCAN single point with density of states (10 atoms, 256 k-points, 1,575-point k-mesh for the density of states): 48 s on 16 vCPUs (Intel Xeon)."]}}